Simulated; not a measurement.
{"formula": "CuMg2F6", "space_group": "Cmce", "property": "effective masses", "method": {"name": "r²SCAN without spin–orbit coupling or phonons, as the bare bands' conductivity masses, averaged over each edge's carriers at 300 K", "program": "The DFT code and BoltzTraP2 26.3.1"}, "notes": ["A carrier's mass is the harmonic mean over directions.", "The distance to the next band is the least at one k-point, among the states within 0.1 eV of the edge.", "A density-of-states mass is that of one band with both spins which would hold as many carriers.", "The moments are held in their order, which a real crystal may have lost at 300 K. Another order, even of nearly the same energy, can halve or double a heavy mass.", "Values are capped at 50 mₑ. A heavier mass is only rough, and the interpolation's noise can make it far too light.", "Coordinates of k are in the reciprocal axes of the conventional cell.", "The remaining notes are on the crystal's structure and ground state.", "r²SCAN can choose the wrong magnetic order, or give one to a crystal that really has none."], "caution": "Some of these results are doubtful; see the notes after them.", "structure": {"cell": {"a": 14.856, "b": 5.274, "c": 4.889}, "sites": [["Cu", "4a", 0, 0, 0], ["Mg", "8d", 0.3332, 0, 0], ["F", "8e", 0.25, 0.1637, 0.25], ["F", "16g", 0.0889, 0.16, 0.7806]], "relaxed_in": "r²SCAN", "starting_structure": "a guess, made by putting other elements into another crystal's structure, and relaxing or resizing it with learned potentials"}, "values": {"electron_mass_mₑ": "over 50", "electron_masses_by_direction_mₑ": {"along a": "over 50", "along c": "over 50", "along b": "over 50"}, "electron_density_of_states_mass_mₑ": 32, "effective_density_of_conduction_states_at_300_K_per_cm3": 4.6e+21, "conduction_bottom_at": "zone-boundary point k = (1, 0, 0.5)", "distance_to_the_next_conduction_band_of_its_spin_eV": 0.0, "distance_to_the_conduction_bottom_of_the_other_spin_eV": 3.06, "hole_mass_mₑ": 25, "hole_masses_by_direction_mₑ": {"along b": 13, "along c": 23, "along a": "over 50"}, "hole_density_of_states_mass_mₑ": 11, "effective_density_of_valence_states_at_300_K_per_cm3": 9.3e+20, "valence_top_at": "zone-boundary point k = (1, 0, 0)", "distance_to_the_next_valence_band_of_its_spin_eV": 0.0, "distance_to_the_valence_top_of_the_other_spin_eV": 0.45}, "ground_state": {"method": "r²SCAN", "program": "dft", "energy_above_hull_meV_per_atom": 86, "magnetic_order": "ferromagnetic", "kind_of_order_is_decided_in_this_method": false}, "notes_on_the_results": {"notes": ["Electrons, whose edge lies at the zone-boundary point k = (1, 0, 0.5): 55 mₑ along a, 110 along c and 270 along b, with a harmonic mean of 97. Their density-of-states mass, that of one band with both spins which would hold as many carriers as all their valleys do, is 32.3 mₑ. Two bands of one spin meet at the edge, to within 5 meV. The other spin's edge lies about 3.06 eV higher.", "Holes, whose edge lies at the zone-boundary point k = (1, 0, 0): 13.3 mₑ along b, 23.0 along c and 1100 along a, with a harmonic mean of 25.1. Their density-of-states mass, that of one band with both spins which would hold as many carriers as all their valleys do, is 11.1 mₑ. At the edge's own wavevector, the next band of its spin lies 0.08 eV lower. Among the states within 0.1 eV of the edge, that vertical distance falls to zero. The other spin's edge lies about 0.45 eV lower.", "HSE06 puts the conduction bottom near k = (1, 0, 0.33), so the electrons' masses may differ from these.", "The gap of these bands, 2.14 eV, is well under HSE06's, 5.46, but HSE06 can overstate the gaps of such compounds, so either may be the nearer.", "The interpolation failed our checks on a uniform k-mesh of 270 points, so these masses are from one of 768, with any finer points near the band edges.", "The remaining notes are on the crystal's structure and ground state.", "Another structure of this formula, one from Alexandria in space group P4_2/mnm, lies 60 meV per atom below the crystal.", "The magnetic order is undecided, since the lowest states are too close to rank with confidence.", "The gap depends on the order: in r²SCAN and on the same k-points, another state, with opposed spins and no net moment, has a gap that is 0.05 eV wider.", "Without a U, the gap in r²SCAN of a compound with moments on an open d shell can be several times too narrow."], "on_the_method": {"known_error": "We have no test on magnets or on bands as narrow as its electrons' and holes', whose masses depend strongly on the functional, and whose real carriers often hop as small polarons."}}, "run_times": {"this_property": ["r²SCAN single point with band energies, 10 runs (18 atoms, 192 k-points, spin-polarised): from 9 s (bands at 2 k-points) to 54 s (bands at 320 k-points) on 16 vCPUs (AMD EPYC), summing to 4.2 min.", "BoltzTraP2, band interpolation and Boltzmann transport, 2 runs (18 atoms, 5 bands): 5 s (60 irreducible k-points) and 6 s (228 irreducible k-points) on 4 vCPUs (AMD EPYC).", "Together these used 68 vCPU-minutes."]}}